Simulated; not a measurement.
{"formula": "Ba4InNbO8", "space_group": "Cmmm", "property": "dielectric response", "method": {"name": "r²SCAN perturbation theory, at 0 K", "program": "dft", "known_error": "In our tests against measurements, in r²SCAN, electronic permittivities under 5, in transition metals' compounds, were typically 10% off (4 crystals), and static ones from 20 to 40 were 16% off (20, mostly measured at room temperature)."}, "notes": ["The indices and the reflectance, at normal incidence, hold well below the gap and above the vibrations, and the polarisability is by Clausius and Mossotti's relation. A single permittivity is a mean over directions, and the single index and the reflectance follow from the mean electronic permittivity. The principal indices are listed lowest first, and the birefringence is their spread.", "Tensors have x along a and y in the plane of a and b, and a Born tensor is that of the atom at its site's listed position, with a row for each direction of the field. An element's sites are numbered in the structure's order.", "The listed frequencies are harmonic, at Γ and transverse, with each degenerate set given once. Stability away from Γ wasn't calculated.", "The remaining notes are on the crystal's structure and ground state.", "In a wide-gap oxide of Ti, V, Nb, Ta, Mo or W, the gap in r²SCAN is typically 0 to 15% below the measured edge of absorption, by our tests."], "caution": "Some of these results are doubtful; see the notes after them.", "structure": {"cell": {"a": 5.885, "b": 13.357, "c": 5.899}, "sites": [["Ba", "4i", 0, 0.3535, 0], ["Ba", "4j", 0, 0.1455, 0.5], ["In", "2a", 0, 0, 0], ["Nb", "2c", 0.5, 0, 0.5], ["O", "4i", 0, 0.161, 0], ["O", "4j", 0, 0.3482, 0.5], ["O", "8o", 0.261, 0, 0.2637]], "relaxed_in": "r²SCAN", "starting_structure": "a guess, made by putting other elements into another crystal's structure, and relaxing or resizing it with learned potentials"}, "values": {"static_permittivity": 25.9, "electronic_permittivity": 4.2, "ionic_permittivity": 21.7, "refractive_index": 2.05, "principal_refractive_indices": [2.04, 2.046, 2.065], "birefringence": 0.025, "reflectance_below_the_gap": 0.119, "electronic_polarisability_Å3_per_formula_unit": 28.6, "static_permittivity_tensor": [[30.1, 0, 0], [0, 17.6, 0], [0, 0, 29.9]], "electronic_permittivity_tensor": [[4.19, 0, 0], [0, 4.26, 0], [0, 0, 4.16]], "born_charges_e": [{"site": "Ba1", "mean": 2.67, "tensor": [[2.38, 0, 0], [0, 2.96, 0], [0, 0, 2.66]]}, {"site": "Ba2", "mean": 2.73, "tensor": [[2.79, 0, 0], [0, 2.94, 0], [0, 0, 2.45]]}, {"site": "In", "mean": 3.79, "tensor": [[4.04, 0, 0], [0, 3.23, 0], [0, 0, 4.11]]}, {"site": "Nb", "mean": 6.43, "tensor": [[6.69, 0, 0], [0, 6.11, 0], [0, 0, 6.5]]}, {"site": "O1", "mean": -2.49, "tensor": [[-2.29, 0, 0], [0, -2.89, 0], [0, 0, -2.27]]}, {"site": "O2", "mean": -2.62, "tensor": [[-1.92, 0, 0], [0, -4.02, 0], [0, 0, -1.92]]}, {"site": "O3", "mean": -2.7, "tensor": [[-3.16, 0, -1.14], [0, -1.83, 0], [-1.13, 0, -3.11]]}], "infrared_active_frequencies_cm-1": [81, 90, 101, 115, 117, 154, 177, 183, 190, 194, 207, 234, 239, 332, 333, 336, 430, 474, 559, 560], "permittivity_that_each_adds": [0.01, 1.26, 0.1, 4.79, 3.66, 1.96, 0.86, 1.74, 1.2, 0.16, 0.2, 1.14, 1.11, 0.29, 1.93, 0.26, 0.14, 0.16, 0.35, 0.35], "other_optical_frequencies_cm-1": [62, 81, 89, 90, 117, 124, 138, 152, 167, 210, 216, 264, 365, 367, 393, 445, 527, 549, 769], "highest_polar_longitudinal_frequency_cm-1": 667}, "ground_state": {"method": "r²SCAN", "program": "dft", "energy_above_hull_meV_per_atom": 0, "magnetic_order": "none"}, "notes_on_the_results": {"notes": ["The k-mesh may be coarse for the vibrations. It wasn't refined further, since a small error in their forces would change the static permittivity by under 4%.", "Of the 21.7 that the ions add to the mean permittivity, 4.79 comes from the vibration at 115 cm⁻¹ (kinetic energy 39% O, 35% Ba and 19% In), 3.66 from that at 117 cm⁻¹ (44% Ba, 32% O and 18% In) and 1.96 from that at 154 cm⁻¹ (38% Ba, 27% In, 24% O and 10% Nb). The lowest vibration that adds 0.1 or more is at 90 cm⁻¹ (82% Ba and 13% O), and adds 1.26. The polar vibrations' mean frequency, weighted by what each adds and taken over inverse squares, is 142 cm⁻¹.", "The lowest optical vibration's kinetic energy is 60% Ba and 40% O, and the highest one's 100% O.", "The structure's symmetry forbids piezoelectricity."]}, "run_times": {"this_property": ["r²SCAN DFPT Γ-point phonons, permittivity and Born charges with their ground state (14 atoms, 36 k-points, further k-points of its own for the field's response): 19 s on 16 vCPUs (AMD EPYC)."]}}